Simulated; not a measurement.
{"formula": "CsCaMn2Br8", "space_group": "P-3", "property": "band gap", "method": {"name": "HSE06, without phonons or spin–orbit coupling", "program": "dft", "known_error": "In our tests HSE06 and r²SCAN disagreed on which magnets are half-metals, as on Co₂MnSi and Co₂FeSi, and we have no test of one spin's gap against measurement."}, "notes": ["HSE06 exaggerates a metal's splitting of the spins, and can make a half-metal of one that really has no such gap, or no moments.", "The calculation keeps the crystal's symmetry, so it could miss a gap that needs orbitals or charges to order, or atoms to pair.", "The remaining notes are on the crystal's structure and ground state.", "r²SCAN+U+rVV10 can choose the wrong magnetic order, or give one to a crystal that really has none."], "caution": "The crystal's structure or ground state is in some doubt; see the notes after the results.", "values": {"band_gap_eV": 0.0, "gap_of_one_spin_eV": 5.59, "sizes_of_the_largest_moments_within_atomic_spheres_μB": {"Mn": 4.29, "Br": 0.1}}, "structure": {"cell": {"a": 6.817, "c": 9.78}, "sites": [["Cs", "1a", 0, 0, 0], ["Ca", "1b", 0, 0, 0.5], ["Mn", "2d", "1/3", "2/3", 0.2497], ["Br", "2d", "1/3", "2/3", -0.0005], ["Br", "6g", 0.0208, 0.3458, 0.6764]], "relaxed_in": "r²SCAN+U+rVV10 (U = 1.7 eV on Mn)", "starting_structure": "a calculated one from the Alexandria database"}, "ground_state": {"method": "r²SCAN+U+rVV10", "program": "dft", "energy_above_hull_meV_per_atom": 106, "band_gap_eV": 0.0, "magnetic_order": "ferromagnetic"}, "notes_on_the_results": {"notes": ["It is a half-metal in HSE06: the minority spin has a gap of 5.59 eV, with the Fermi level about 0.8 eV above the gap's lower edge.", "In r²SCAN+U+rVV10 it is a half-metal too.", "The remaining notes are on the crystal's structure and ground state.", "The ground state's Fermi level lies about 0.2 eV below a gap of about 4.0 eV, with 1 hole between them for every 12 atoms.", "The crystal comes out as a metal with its U, which suits insulators: a U favours moments, and an order of charges or orbitals that would open a gap can be missed."]}, "run_times": {"this_property": ["HSE06 single point with band energies (12 atoms, 48 k-points, bands at 5 k-points, spin-polarised): 87 s on 16 vCPUs (Intel Xeon).", "HSE06 single point with band energies (12 atoms, 48 k-points, bands at 5 k-points, spin-polarised): 41 s on 32 vCPUs (Intel Xeon).", "PBEsol+U single point, 2 runs (12 atoms, 9 k-points, spin-polarised): 5 to 6 s each on 4 vCPUs (Intel Xeon).", "PBEsol+U search for the lowest filling of the orbitals (12 atoms, 9 k-points, spin-polarised, light settings): 6 s on 4 vCPUs (Intel Xeon).", "Together these used 46 vCPU-minutes."]}}